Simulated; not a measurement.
{"formula": "CuP4Se3I", "space_group": "Cmce", "property": "spin–orbit splittings at the band edges", "method": {"name": "r²SCAN with spin–orbit coupling", "program": "dft", "known_error": "In our tests on 11 semiconductors with no atom heavier than tellurium, r²SCAN's split-off energies were typically 5% under the measured ones (in Carrier and Wei, arXiv:cond-mat/0403409), while its gaps are usually too narrow, and its spin splittings have had only one test against measurement (Sakano et al., arXiv:1205.3005)."}, "notes": ["The bands, and so the gap, were made self-consistent with spin–orbit coupling, with no atom moved.", "The crystal has an inversion, which with time reversal keeps every level twofold, so no band's spins are split.", "The remaining notes are on the crystal's structure and ground state.", "r²SCAN binds monovalent Cu in halides too weakly against divalent Cu and the metal, by 0.3 to 0.5 eV for each Cu atom in our tests against measurement. So it makes the real CuCl, CuBr and CuI unstable, and halides with less Cu too stable.", "r²SCAN+rVV10 puts Cu's and Ag's filled d levels too high, so such a compound's gap is typically 0.6 to 1.1 eV too narrow, and can close."], "structure": {"cell": {"a": 7.731, "b": 22.562, "c": 10.627}, "sites": [["Cu", "8d", 0.1978, 0, 0], ["P", "8f", 0, 0.1161, 0.2862], ["P", "8f", 0, 0.2201, 0.5304], ["P", "16g", 0.1437, 0.0805, 0.4557], ["Se", "8f", 0, 0.215, 0.3174], ["Se", "16g", 0.2234, 0.1586, 0.5728], ["I", "8f", 0, 0.0337, 0.8132]], "relaxed_in": "r²SCAN+rVV10", "starting_structure": "a calculated one from the Materials Project"}, "values": {"r²SCAN_gap_without_the_coupling_eV": 1.15, "r²SCAN_gap_with_the_coupling_eV": 1.11, "valence_top_at": "Γ", "conduction_bottom_at": "Γ", "valence_spin_splitting_meV": 0, "valence_spin_splitting_coefficient_α_eV_Å": 0, "conduction_spin_splitting_meV": 0, "conduction_spin_splitting_coefficient_α_eV_Å": 0}, "ground_state": {"method": "r²SCAN+rVV10", "program": "dft", "energy_above_hull_meV_per_atom": 29, "magnetic_order": "none"}, "notes_on_the_results": {"notes": ["Without the coupling, neither edge is a threefold level that lies clear of the other bands, so no split-off energy is given."]}, "run_times": {"this_property": ["r²SCAN single point (36 atoms, 15 k-points): 26 s on 4 vCPUs (AMD EPYC).", "r²SCAN single point (36 atoms, 48 k-points): 18 s on 16 vCPUs (AMD EPYC).", "r²SCAN single point with band energies, 2 runs (36 atoms, 15 k-points): 11 s (bands at 4 k-points) and 22 s (bands at 36 k-points) on 16 vCPUs (AMD EPYC).", "r²SCAN+SOC single point with band energies (36 atoms, 15 k-points, with a search for the band edges over many further k-points): 80 s on 16 vCPUs (AMD EPYC).", "Together these used 37 vCPU-minutes."]}}